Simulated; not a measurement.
{"formula": "Na2NpTeO7", "space_group": "Ama2", "property": "effective masses", "method": {"name": "r²SCAN without spin–orbit coupling or phonons, as the bare bands' conductivity masses, averaged over each edge's carriers at 300 K", "program": "The DFT code and BoltzTraP2 26.3.1"}, "notes": ["A carrier's mass is the harmonic mean over directions.", "The distance to the next band is the least at one k-point, among the states within 0.1 eV of the edge.", "The moments are held in their order, which a real crystal may have lost at 300 K. Another order, even of nearly the same energy, can halve or double a heavy mass.", "Values are capped at 50 mₑ. A heavier mass is only rough, and the interpolation's noise can make it far too light.", "In reality an actinide's 5f bands are much changed by spin–orbit coupling and by correlation, which are left out, so the figures for any edge that is made of them are only a rough guide.", "Coordinates of k are in the reciprocal axes of the conventional cell.", "The remaining notes are on the crystal's structure and ground state.", "A partly filled 5f shell has several states in r²SCAN, and a calculation can end in one that is up to 0.1 eV per atom above the lowest, with another gap and another ranking of the magnetic orders.", "The ground state's moments on neptunium are the spins alone, without the orbital moments that spin–orbit coupling brings. The real moments on neptunium, and their order, may be quite different, or they may vanish.", "r²SCAN puts the filled 5f levels of neptunium too high and the empty ones too low, so the real gap may be much wider than r²SCAN's, as it was by 1.5 to 2 eV in our tests of three dioxides.", "With spin–orbit coupling a gap in r²SCAN is usually too narrow, so it needn't be nearer the real one than the gap without.", "r²SCAN can choose the wrong magnetic order, or give one to a crystal that really has none."], "caution": "Some of these results are doubtful; see the notes after them.", "structure": {"cell": {"a": 7.505, "b": 10.394, "c": 7.507}, "sites": [["Na", "4a", 0, 0, 0], ["Na", "4b", 0.25, 0.23, 0.2677], ["Np", "4b", 0.25, 0.2397, 0.7554], ["Te", "4a", 0, 0, 0.5242], ["O", "4b", 0.25, 0.0533, 0.529], ["O", "4b", 0.25, 0.1512, 0.9673], ["O", "4b", 0.25, 0.3285, 0.5466], ["O", "8c", 0.0168, 0.3711, 0.2017], ["O", "8c", 0.0454, 0.3785, 0.84]], "relaxed_in": "r²SCAN", "starting_structure": "a guess, made by putting other elements into another crystal's structure, and relaxing or resizing it with learned potentials"}, "values": {"electron_mass_mₑ": 29, "electron_masses_by_direction_mₑ": {"along a": 14, "along b": "over 50", "along c": "over 50"}, "electron_density_of_states_mass_mₑ": 19, "effective_density_of_conduction_states_at_300_K_per_cm3": 2e+21, "conduction_bottom_at": "zone-boundary point k = (0.5, 0, 0)", "distance_to_the_next_conduction_band_of_its_spin_eV": 0.01, "hole_mass_mₑ": "over 50", "hole_masses_by_direction_mₑ": {"along b": "over 50", "along c": "over 50", "along a": "over 50"}, "hole_density_of_states_mass_mₑ": 32, "effective_density_of_valence_states_at_300_K_per_cm3": 4.4e+21, "valence_top_at": "zone-boundary point k = (0, 0.5, 0.5)", "distance_to_the_next_valence_band_of_its_spin_eV": 0.45}, "ground_state": {"method": "r²SCAN", "program": "dft", "energy_above_hull_meV_per_atom": 0, "magnetic_order": "antiferromagnetic", "kind_of_order_is_decided_in_this_method": false}, "notes_on_the_results": {"notes": ["Electrons, whose edge lies at the zone-boundary point k = (0.5, 0, 0): 13.8 mₑ along a, 52 along b and 95 along c, with a harmonic mean of 29.3. Their density-of-states mass, with all bands and valleys, is 18.6 mₑ. At the edge's own wavevector, the next band of its spin lies 0.16 eV higher. Among the states within 0.1 eV of the edge, that vertical distance falls to about 0.01 eV.", "The valence band comes within 0.02 eV of its top at the zone-boundary point k = (0.5, 0, 0) too.", "Holes, whose edge lies at the zone-boundary point k = (0, 0.5, 0.5): 230 mₑ along b, 390 along c and 3000 along a, with a harmonic mean of 420. Their band comes within 0.02 eV of that edge at the zone-boundary point k = (0.5, 0, 0), where the gap counts as direct. Their density-of-states mass, with all bands and valleys, is 31.6 mₑ. At the edge's own wavevector, the next band of its spin lies 0.49 eV lower. Among the states within 0.1 eV of the edge, that vertical distance falls to about 0.45 eV.", "HSE06 puts the conduction bottom at zone-boundary point k = (0.5, 0.5, 0.5), so the electrons' masses may differ from these.", "HSE06 puts the valence top at zone-boundary point k = (0.5, 0.5, 0.5), so the holes' masses may differ from these.", "The gap of these bands, 1.53 eV, is well under HSE06's, 3.48, so their edges may be other states than the real ones, or have other shapes.", "The remaining notes are on the crystal's structure and ground state.", "The magnetic order is undecided, since the lowest states are too close to rank with confidence.", "The gap depends on the order: in r²SCAN and on the same k-points, another state, with a net moment of 1.0 μB per formula unit, has a gap that is 0.06 eV narrower."], "on_the_method": {"known_error": "We have no test on magnets or on bands as narrow as its electrons' and holes', whose masses depend strongly on the functional, and whose real carriers often hop as small polarons."}}, "run_times": {"this_property": ["r²SCAN single point with band energies, 4 runs (22 atoms, 128 k-points, spin-polarised): from 2.2 min to 5.1 min (both of those: bands at 320 k-points) on 16 vCPUs, summing to 14 min.", "BoltzTraP2, band interpolation and Boltzmann transport (22 atoms, 12 bands, 163 irreducible k-points): 5 s on 4 vCPUs (AMD EPYC).", "Together these used 3.8 vCPU-hours."]}}